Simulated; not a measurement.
{"formula": "HfRu6P4", "space_group": "P-6m2", "property": "optical response and colour of a metal", "method": {"name": "r²SCAN", "program": "dft", "known_error": "In our tests on 21 metals, its reflectance near 633 nm missed the measured one by 4 percentage points in the median, but by 19 to 28 in copper, TiN and AuAl₂, and in an earlier test by 38 in VN."}, "notes": ["The spectrum is that of independent particles, without local fields or spin–orbit coupling. The free electrons' damping isn't calculated, but taken as 0.1 eV. The transitions between bands are smeared by 0.1 eV, and their lifetimes, which would smooth peaks and dips, are left out.", "A reflectance is a flat surface's at normal incidence, and the colour is that of its mirror reflection in daylight. They and ε are means over polarisations. The film is free-standing and has that mean ε, and the sunlight is AM1.5G. The sphere is far smaller than the wavelength, and a value for a range is a mean over photon energy. The dip is the lowest clear local minimum from 390 to 750 nm, and its place is only rough.", "The lowest plasmon is taken as the first energy at which ε₁ rises through zero with an ε₂ under 2, or under 5 if that zero is sharp. The strongest peak of energy loss can lie far higher. Over 8 eV ε₁ often grazes zero, so the plasmon can be many eV wide, and another zero could have counted. Its energy hasn't been tested against measurement."], "structure": {"cell": {"a": 6.847, "c": 3.688}, "sites": [["Hf", "1a", 0, 0, 0], ["Ru", "3j", 0.5339, 0.4661, 0], ["Ru", "3k", 0.195, 0.805, 0.5], ["P", "1c", "1/3", "2/3", 0], ["P", "3k", 0.8116, 0.1884, 0.5]], "relaxed_in": "r²SCAN", "starting_structure": "a calculated one, made by putting other elements into a structure from the Materials Project or the Crystallography Open Database and relaxing it with the learned potential PET-OMat"}, "values": {"unscreened_plasma_energy_of_free_electrons_eV": 2.84, "least_unscreened_plasma_energy_over_polarisations_eV": 2.15, "polarisation_of_plasmon_and_onset": "along c", "lowest_plasmon_eV": 23.65, "interband_onset_eV": null, "reflectance_percent": {"450 nm": 55, "550 nm": 51, "633 nm": 53, "650 nm": 53}, "permittivity_at_633_nm": {"ε1": 11, "ε2": 27}, "dip_in_reflectance": {"wavelength_nm": 540, "reflectance_percent": 51}, "interband_ε2": {"0.5 eV": 24, "0.75 eV": 27, "1 eV": 32, "1.25 eV": 26, "1.5 eV": 26, "2 eV": 26, "3 eV": 18, "5 eV": 13}, "colour_CIELAB": {"L*": 77, "a*": 2, "b*": -2, "C*": 3}, "sunlight_absorbed_by_an_opaque_piece_percent": 46, "daylight_through_a_10_nm_film_percent": 18, "width_of_hyperbolic_range_eV": 0.0, "absorption_of_a_small_sphere_in_water_um2_per_um3": {"400 to 700 nm": 9.6, "700 to 1350 nm": 3.6}, "mean_interband_ε2_from_800_to_2500_nm": 28}, "ground_state": {"method": "r²SCAN", "program": "dft", "energy_above_hull_meV_per_atom": 8, "magnetic_order": "none"}, "notes_on_the_results": {"notes": ["The free electrons' plasma energy is 2.84 eV (2.1 across c and 3.9 along c). The plasmon is given for light polarised along c, where the crystal conducts best. That polarisation's ε₁ first rises through zero at 0.66 eV, but with an ε₂ of 29 that is too damped to count as a plasmon. The lowest zero that is sharp, or has little loss, is the plasmon at 23.65 eV.", "Up to 8 eV, the mean ε₂ of the transitions between bands has a local peak of 33 at 1.0 eV. For light polarised along c, the ε₂ of the transitions between bands is already over 1 at 0.3 eV, the lowest energy that is looked at, so no onset is given. A clear window, in which it stays under 1 just above the plasmon, is looked for only where the plasmon lies under 5 eV.", "At 633 nm, by axis, ε is 12 + 32i across c and 8.3 + 16i along c. Depending on the polarisation, it reflects 57% across c and 45% along c, a contrast of 12 points.", "The absorption of a small sphere of it in water has no strong, clear peak between 0.5 and 5 eV, but rises to 39 μm² per μm³ by 5 eV. The sphere's plasmon needs ε₁ near −3.5 and a small ε₂.", "From 4.38 eV to 5.20 eV, ε₁ is negative for one polarisation and positive for another, and that is the widest of several such stretches. But to count as hyperbolic it has to be larger in size than ε₂ in both, and no such range is 0.05 eV wide. Within that stretch it comes nearest at 4.56 eV, where ε is −0.99 + 14i across c and 6.4 + 14i along c."]}, "run_times": {"this_property": ["r²SCAN single point with independent-particle optics (11 atoms, 588 k-points, 154 bands, k·p interpolation between the k-points): 63 s on 4 vCPUs (AMD EPYC)."]}}